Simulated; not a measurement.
{"formula": "SrSiN2", "space_group": "C2/c", "property": "Bader charges", "method": {"name": "r²SCAN, with Bader's analysis of the density", "program": "our DFT code", "known_error": "In our tests on over 100 crystals, our DFT code's and VASP's mean charges of an element differed by 0.01 e in the median, and by about 0.3 e at most, in perchlorates, where our DFT code's match a calculation with all the electrons."}, "notes": ["A Bader charge is not an oxidation state: in a salt it's usually smaller, and in an alloy it also counts how the atoms share the space.", "Our own script averages the atoms' charges, and gives any maximum of the density on a bond between two like atoms of a non-metal or metalloid to those atoms.", "The remaining notes are on the crystal's structure and ground state.", "The gap in r²SCAN is typically 20 to 30% too narrow, by our tests."], "values": {"mean_charges_e": {"Sr": 1.5, "Si": 3.12, "N": -2.31}, "mean_basin_volumes_Å3": {"Sr": 15.7, "Si": 3.4, "N": 16.2}}, "structure": {"cell": {"a": 8.441, "b": 8.441, "c": 11.774, "beta": 100.26}, "sites": [["Sr", "8f", 0.0335, 0.188, 0.3856], ["Sr", "8f", 0.2144, 0.4386, 0.104], ["Si", "8f", 0.1015, 0.1886, 0.6626], ["Si", "8f", 0.1448, 0.4349, 0.837], ["N", "4e", 0, 0.449, 0.25], ["N", "4e", 0, 0.9272, 0.25], ["N", "8f", 0.043, 0.3116, 0.9253], ["N", "8f", 0.2081, 0.0621, 0.5824], ["N", "8f", 0.2391, 0.3116, 0.7502]], "relaxed_in": "r²SCAN", "starting_structure": "a calculated one from the Alexandria database"}, "ground_state": {"method": "r²SCAN", "program": "our DFT code", "energy_above_hull_meV_per_atom": 41, "magnetic_order": "none"}, "notes_on_the_results": {"notes": ["The remaining notes are on the crystal's structure and ground state.", "The crystal lies 41 meV per atom above another structure of this formula, a measured one (COD 4343851) in space group P2_1/c."]}, "run_times": {"this_property": ["Our DFT code, r²SCAN single point with Bader charges (32 atoms, 120 k-points): 22 s on 16 vCPUs (AMD EPYC)."]}}